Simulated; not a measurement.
{"step": "Co(tmeda)Cl2* → Co(tmeda)Cl* + Cl*", "covered_by": "I*, 9 in the cell, or 6.1 a nm²", "abbreviations": {"tmeda": "tetramethylethylenediamine, C6H16N2"}, "face": "CoSi₂(111)", "about": "Part of a network of reactions for the thermal atomic layer deposition of CoSi2 on itself. The slab was cut from the crystal at rev-vdW-DF2's lattice (a = 5.349 Å), and is 10.7 Å thick, with its lowest 50% of atoms held and Si outermost. In rev-vdW-DF2 it had the lowest surface energy of 18 endings of 9 low-index faces that aren't polar, each in its smallest cell, at chemical potentials midway between those of the film's equilibria with its two neighbouring solids. In rev-vdW-DF2's tests of this slab with Cl, CO and an adatom, a finer k-mesh than the energies' moved an energy of adsorption by up to 0.02 eV (1.6%), a wider cell (where the site was the same) by 0.01 eV (1.2%), and more held layers by 0.09 eV (7.5%), where the percentages are of those energies' mean size.", "method": "Plane-wave PAW DFT in our DFT code. rev-vdW-DF2 made the structures and vibrations, from starts that learned potentials proposed, and r²SCAN+rVV10, optB88-vdW and RPBE are single points on those structures. optB88-vdW is close kin to rev-vdW-DF2, so their agreement shows little. RPBE has no dispersion, so it binds large fragments too weakly, to the slab and to each other. A star marks what is adsorbed. Energies are electronic, with no zero-point energy unless they say so. PET-MAD ran with D3 dispersion. The slab is Co48Si96, with its lowest 72 atoms held, in a cell of 1.49 nm² by 32.5 Å, with a dipole correction. Its k-mesh is 2×2 shifted for structures and 3×3 shifted for energies, which are extrapolated from a Gaussian smearing of 0.2 eV. Each energy had a search for lower electronic states. rev-vdW-DF2's also tested for a magnet, and the other methods have spin only where it found one. In a bond or a structure the slab's atoms are marked (s) and the layer's (l), and z is from the slab's highest atom under the layer alone. Atoms count as bonded within 1.22 times the sum of their covalent radii plus 0.1 Å, and hollows of different stacking aren't told apart. Wavenumbers are with the slab held still, so by the reduced mass the stretch of a bond to one of its atoms is too low, by up to about half where that atom is much the lighter. The layer is held still too, so the stretch of a heavy atom's bond to one of its light atoms can be several times too low. The layer's copies are spectators, and whatever the equation names is added to them. Every structure has that same count, which stay whole on the slab but are arranged anew, and its energy is taken against the layer alone, as its own search arranged it, which needn't be the lowest way. What is added can squeeze the spectators into the rest of a small cell, which can cost more than on a wide face at this coverage. Only a metal atom that is added, bare or in a complex, may bond to spectators, and not if one of its ligands is their like. Any other bond to one counts as another species, and so as another step. Whether such a layer would form, or last at a process's temperature, isn't tested here. Each reactant and product is at its lowest found, in a cell of its own with the whole layer. But Co(tmeda)Cl2* was sought by landing the free molecule, so a lower form may lie behind a barrier. A path may pass through such a form, and the values still count from the given one.", "the_layer_alone_in_rev-vdW-DF2": {"copies_by_their_bonds": {"I to 1 Co and 1 Si": 3, "I to 1 Si": 3, "I to 1 Co and 2 Si": 3}}, "search": "The learned potential PET-MAD began 18 scans and 40 guesses with the bonds half made, tried tops in 64 further arrangements of the spectators, and refined the lowest. A further search put DFT's top on the clean face among the spectators. DFT tried only the lowest few paths, and a lower one may exist. Moves between sites, of the spectators too, are taken to be faster than the step.", "known_errors": ["Against 15 barriers of small molecules on Ru, Rh, Ir and NiAl, derived from measurements (three are those of functionals that match molecular beams, one of them RPBE), the mean absolute error was 0.41 eV (46% of the mean size) in rev-vdW-DF2, 0.50 (55%) in r²SCAN+rVV10, 0.35 (39%) in optB88-vdW and 0.16 (18%) in RPBE. On average rev-vdW-DF2 put the 7 from the gas 0.56 eV (77%) too low, the 5 splittings on the surface 0.29 eV (31%) too low and the 3 recombinations 0.28 eV (22%) too high. In rev-vdW-DF2, 29 differences between them of over 0.2 eV (0.87 on average) were 58% off, and 86% had the right sign. So rev-vdW-DF2 missed our pass mark (0.2 eV and 25%, with differences under 50% off and 85% right in sign). RPBE met it. Trends between faces are barely tested. No measured case had a halogen, a precursor or a large ligand, or was on Mo or a silicide.", "In all 26 whole reactions that were checked against tabulated enthalpies (of metal halides, carbonyls and RuO₄), all four methods put the way from the gaseous precursor to the film too far uphill, by a mean 1.6 to 1.9 eV a molecule (47% to 57% of the mean size). Their spread doesn't show this error, and how it's shared among the steps is unknown.", "That check is of clean faces. Among spectators only two values were checked, water's binding among O on Ru and CO's barrier to burning among O on Rh (with 0.44 of a layer, against the measured 0.5), and the mean absolute error was 0.18 eV (20% of the mean size) in rev-vdW-DF2, 0.33 (37%) in r²SCAN+rVV10, 0.18 (21%) in optB88-vdW and 0.27 (30%) in RPBE. These are too few for a pass.", "A lower arrangement may exist. A fragment that is no step's reactant has seldom had such a start.", "Of 161 random states and tops on covered faces, a search twice as long from another seed found one lower by over 0.1 eV for 29 (18%), by 1.12 eV at most, and only a higher one for 25. It found one for 1 of the 2 that had none.", "In 14 random cases with no spin in the narrower cells, VASP's r²SCAN+rVV10 gave the saddles' heights over their two ends within 0.008 eV of this program's on average (1.0% of their mean size), and 0.04 eV at worst."], "outcome": "On the lowest proposed path DFT found no saddle, and its products relaxed straight back to the reactants. The path may rise further, so the barrier is a lower bound for it. The top is no stationary point: DFT relaxed it with its reacting coordinates held where PET-MAD's path was highest, and with springs on any other bond within the adsorbate that was about to part.", "top_above_the_reactants_eV": {"covered": {"rev-vdW-DF2": 0.6, "r²SCAN+rVV10": 0.09, "optB88-vdW": 0.86, "RPBE": 2.19, "range": "2.10 eV, 225% of their mean size (0.77 eV without RPBE)"}, "clean": {"rev-vdW-DF2": 0.09, "r²SCAN+rVV10": 0.07, "optB88-vdW": 0.1, "RPBE": 0.07}}, "top_above_the_free_molecule_eV": {"covered": {"rev-vdW-DF2": 0.23, "r²SCAN+rVV10": 0.01, "optB88-vdW": 0.3, "RPBE": 3.14, "range": "3.13 eV, 340% of their mean size (0.29 eV without RPBE)", "signs": "too near zero to tell"}, "clean": {"rev-vdW-DF2": -2.26, "r²SCAN+rVV10": -2.23, "optB88-vdW": -2.25, "RPBE": -0.23}}, "rates": {"about": "By transition-state theory, at kT/h over the highest in free energy of the top and the two sides, with no tunnelling, diffusion or count of equivalent paths. Where two fragments meet, a constant is per site, and is to be multiplied by both coverages. The adsorbate's atoms vibrate harmonically on a rigid slab, with imaginary modes and those under 50 cm⁻¹ raised to that, which understates the entropy of what is loosely bound. They leave out the layer's own vibrations and the entropy of its arrangements. The products apart have no energy here, so no rise to them is counted.", "°C": [200, 300, 400], "forward": {"rev-vdW-DF2_zero_point_change_to_the_top_eV": -0.04, "rev-vdW-DF2_prefactor_over_the_top_at_300_°C_per_s": "1.1e+12", "log10_rate_constant_per_s": {"rev-vdW-DF2": [6.1, 7.2, 7.9], "r²SCAN+rVV10": [11.5, 11.7, 11.7], "optB88-vdW": [3.4, 4.9, 6.0], "RPBE": [-10.8, -6.8, -4.0], "range": [22.3, 18.5, 15.7], "range_without_RPBE": [8.1, 6.8, 5.7]}}, "from_the_gas": {"about": "Of an ideal gas that is trapped at every collision, and then either leaves or takes this step, on 15 sites a nm². It assumes a free way to where the path begins, which may be a ready hole in the layer, so the real chance may be orders of magnitude lower.", "collisions_per_site_and_s_at_10_Pa": [5100.0, 4700.0, 4300.0], "log10_chance_per_collision_if_the_way_in_is_free": {"rev-vdW-DF2": [-10.1, -9.5, -9.0], "r²SCAN+rVV10": [-7.8, -7.6, -7.4], "optB88-vdW": [-10.8, -10.1, -9.5], "RPBE": [-41.1, -35.1, -30.8], "range": [33.3, 27.5, 23.4], "range_without_RPBE": [3.0, 2.5, 2.1]}}}, "in_rev-vdW-DF2": {"apart": {"Co(tmeda)Cl2*": "it lies clear of the slab"}, "along_the_path": {"before": {"eV_against_the_top_on_the_structures_mesh": -0.1, "parting_Co1–Cl26_Å": 2.4, "bonded": "Cl to 1 Si (×2); Co to a spectator's I"}, "top": {"eV_against_the_top_on_the_structures_mesh": 0.0, "parting_Co1–Cl26_Å": 2.85, "bonded": "Cl to 1 Si (×2); Co to a spectator's I"}}, "at_the_top": {"bonds_to_the_slab_Å": {"Cl26–Si(s)": [2.23], "Cl27–Si(s)": [2.27]}, "own_bonds_Å": {"Co1–N6": 2.17, "C2–N6": 1.48, "N6–C7": 1.48, "N6–C11": 1.48, "C11–C14": 1.52, "Co1–N17": 2.08, "C14–N17": 1.48, "N17–C18": 1.48, "N17–C22": 1.48, "Co1–Cl27": 2.23}, "bader_charge_e": -0.51, "bader_charges_e": {"Co1": 0.74, "C2": 0.3, "N6": -0.94, "C7": 0.31, "C11": 0.31, "C14": 0.3, "N17": -0.95, "C18": 0.28, "C22": 0.3, "Cl26": -0.72, "Cl27": -0.67}, "work_function_eV": {"the_layer_alone": 4.74, "with_it": 3.1}, "moment_of_the_cell_μB": 2.18, "wavenumbers_cm-1": "10 52 61 63 76 85 86 106 129 152 168 191 195 202 214 224 231 236 260 271 288 298 304 364 400 424 443 460 479 575 759 786 925 938 984 1001 1007 1029 1041 1080 1083 1107 1143 1165 1196 1225 1228 1259 1270 1331 1360 1385 1390 1410 1417 1422 1424 1427 1433 1439 1441 1445 1446 1451 1461 2878 2879 2882 2883 2888 2917 2972 2990 2999 3006 3010 3013 3031 3045 3047 3059", "to_the_nearest_spectators_Å": ["Co1–I(l) 2.68", "H19–I(l) 2.91", "H20–I(l) 3.04"], "structure_Å": "Co1 0.00 0.00 3.32; C2 -2.54 0.63 4.90; H3 -2.35 1.69 4.65; H4 -3.09 0.18 4.07; H5 -3.15 0.58 5.82; N6 -1.26 -0.08 5.09; C7 -1.54 -1.49 5.41; H8 -0.59 -2.05 5.48; H9 -2.09 -1.59 6.36; H10 -2.13 -1.93 4.59; C11 -0.47 0.57 6.17; H12 0.09 -0.21 6.70; H13 -1.14 1.04 6.91; C14 0.48 1.59 5.58; H15 1.08 2.06 6.38; H16 -0.08 2.39 5.07; N17 1.35 0.95 4.57; C18 2.14 1.99 3.87; H19 1.46 2.73 3.43; H20 2.71 1.52 3.06; H21 2.84 2.49 4.56; C22 2.30 0.02 5.21; H23 1.78 -0.85 5.63; H24 3.01 -0.34 4.46; H25 2.87 0.53 6.02; Cl26 -0.98 2.45 2.26; Cl27 -1.63 -0.76 2.01; Si(s) -0.94 2.25 0.03; Si(s) -1.01 -1.47 -0.06; I(l) 1.57 -1.87 2.22; I(l) 1.47 5.29 2.04; I(l) 4.96 -0.26 2.05"}}, "notes": ["Co(tmeda)Cl2* is bound differently on the clean face (Co to 1 Co and 2 Si; N to 1 Si; Cl to 1 Si (×2)), so the two faces' values are of unlike states.", "The two faces' tops are bound in unlike ways, so their difference includes a change of path.", "In RPBE the reactant lies above the free molecule at this structure, so barriers and rates from that state mean little there."], "doubts": ["The barrier to getting through the layer from the gas has no estimate here, and may be what limits this step.", "Some of these results are doubtful; see the notes after them."], "notes_on_the_results": {"doubts": ["In rev-vdW-DF2 2 of 6 starts of Co(tmeda)Cl2* didn't stay as they were. The lowest of those became Co(tmeda)Cl* + Cl*, 0.20 eV above the given state, which may be short-lived.", "In rev-vdW-DF2 2 of 6 starts of Co(tmeda)Cl2* on the clean face didn't stay as they were. The lowest of those became Co(tmeda)Cl* + Cl*, 0.12 eV above the given state, which may be short-lived."]}, "run_times": ["a search for a fragment's layers with the learned potential PET-MAD (158 atoms): 3,680 s on 16 vCPUs (AMD EPYC).", "anneals by molecular dynamics, and relaxations with a learned potential, and not DFT (153 atoms): 101 s on one shared H100.", "relaxations with a learned potential, and not DFT (153 atoms): 2 s on one shared H100.", "rev-vdW-DF2 relaxation of a slab in our DFT code, 5 runs (153 atoms): 112 to 397 s each on 16 vCPUs (AMD EPYC, Intel Xeon).", "rev-vdW-DF2 single point on a slab in our DFT code, with a search for lower electronic states, 3 runs (153 atoms): 51 to 1,622 s each on 16 vCPUs (AMD EPYC, Intel Xeon).", "a search for a fragment's poses with the learned potential PET-MAD (171 atoms): 2,163 s on 16 vCPUs (Intel Xeon).", "a search for a step's saddles with the learned potential PET-MAD, 3 runs (171 to 180 atoms): 1,279 to 3,911 s each on 16 vCPUs (AMD EPYC, Intel Xeon).", "a search for a fragment's poses among spectators with the learned potential PET-MAD (180 atoms): 4,411 s on 16 vCPUs (AMD EPYC).", "rev-vdW-DF2 search for a saddle and its ends in our DFT code, with the learned potential PET-MAD choosing the steps, 2 runs (180 atoms): 1,758 to 6,642 s each on 16 vCPUs (AMD EPYC).", "r²SCAN+rVV10 single point on a slab in our DFT code, with a search for lower electronic states (153 atoms): 855 s on 16 vCPUs (Intel Xeon).", "optB88-vdW single point on a slab in our DFT code, with a search for lower electronic states (153 atoms): 143 s on 16 vCPUs (AMD EPYC).", "RPBE single point on a slab in our DFT code, with a search for lower electronic states (153 atoms): 178 s on 16 vCPUs (Intel Xeon).", "rev-vdW-DF2 single point on a slab in our DFT code, with a search for lower electronic states (180 atoms): 550 s on 32 vCPUs (AMD EPYC).", "r²SCAN+rVV10 single point on a slab in our DFT code, with a search for lower electronic states (180 atoms): 847 s on 32 vCPUs (AMD EPYC).", "optB88-vdW single point on a slab in our DFT code, with a search for lower electronic states (180 atoms): 458 s on 32 vCPUs (AMD EPYC).", "RPBE single point on a slab in our DFT code, with a search for lower electronic states (180 atoms): 730 s on 32 vCPUs (Intel Xeon).", "rev-vdW-DF2 force constants of an adsorbate by finite differences in our DFT code, 5 runs (180 atoms): 2,634 to 5,359 s each on 16 vCPUs (AMD EPYC, Intel Xeon)."]}